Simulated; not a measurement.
{"formula": "Cu2ZnGeSe4", "space_group": "I-42m", "property": "phonon spectrum", "method": {"name": "harmonic phonons by finite displacements in r²SCAN", "program": "The DFT code for the forces and phonopy 4.13 for the interpolation, with our own scripts for the force constants and sums", "known_error": "In our tests on crystals that r²SCAN makes metals without moments, the entropy at 298 K was typically 2% from the measured one and at worst 13% too low (13 crystals), the highest optical frequency at Γ, without any longitudinal shift, typically 4% and at worst 14% (14), and the zone's boundary wasn't tested."}, "notes": ["The force constants are from frozen waves at 4 distinct wavevectors, on a superlattice that is at least 11 Å across.", "The electrons are smeared by 0.15 eV, which weakens any anomaly that comes from the Fermi surface.", "The sums over the modes are given whether or not the crystal survives to each temperature, and leave out anharmonicity, thermal expansion and the electrons' part.", "The k-points can move a metal's low modes far: in our tests a denser mesh raised one by half in one metal, and made a large imaginary one real in another.", "An instability that the Fermi surface causes between the calculated wavevectors could be missed, as could a weak one to a uniform strain.", "The Debye temperature is that of a Debye spectrum with the same mean frequency, and can lie far from the usual one, which rests on the sound waves.", "The dispersion's lines are in the reciprocal axes of the conventional cell, and run from Γ up to the wave that doubles the primitive cell. A point with * is interpolated, which is least sure for the lowest branches, and can make a real mode imaginary.", "Wavevectors q are in the reciprocal axes of the conventional cell.", "The remaining notes are on the crystal's structure and ground state.", "Another structure of this formula, one from our own calculations in space group I-4, lies 5 meV per atom below the crystal.", "r²SCAN puts Cu's and Ag's filled d levels too high, so such a compound's gap is typically 0.6 to 1.1 eV too narrow, and can close."], "caution": "Some of these results are doubtful; see the notes after them.", "structure": {"cell": {"a": 5.58, "c": 11.187}, "sites": [["Cu", "4d", 0, 0.5, 0.25], ["Zn", "2a", 0, 0, 0], ["Ge", "2b", 0, 0, 0.5], ["Se", "8i", 0.2451, 0.2451, 0.3709]], "relaxed_in": "r²SCAN", "starting_structure": "a calculated one from the Materials Project"}, "values": {"has_imaginary_modes": false, "highest_frequency_cm-1": 277, "optical_frequencies_at_gamma_cm-1": [63, 63, 72, 92, 94, 94, 157, 159, 159, 179, 180, 191, 191, 193, 198, 198, 215, 217, 245, 245, 264], "frequencies_at_zone_boundary_cm-1": {"q = (1/2, 1/2, 0)": [48, 53, 54, 55, 58, 65, 82, 87, 136, 142, 149, 151, 185, 189, 191, 192, 195, 199, 206, 209, 216, 248, 253, 266], "q = (0, 0, 1)": [53, 53, 57, 61, 61, 78, 79, 79, 110, 114, 165, 165, 189, 193, 193, 195, 195, 196, 199, 206, 206, 252, 252, 277], "q = (1/2, 0, 1/2)": [57, 58, 63, 65, 76, 84, 92, 93, 117, 125, 147, 152, 178, 184, 194, 194, 197, 203, 205, 208, 210, 251, 254, 261]}, "dispersion_cm-1": {"(ζ, 0, 0)": {"ζ = 0": [0, 0, 0, 63, 63, 72, 92, 94, 94, 157, 159, 159, 179, 180, 191, 191, 193, 198, 198, 215, 217, 245, 245, 264], "ζ = 1/4*": [34, 42, 59, 68, 69, 72, 85, 91, 97, 151, 153, 156, 180, 185, 186, 193, 195, 198, 205, 211, 215, 249, 252, 258], "ζ = 1/2*": [57, 57, 64, 64, 79, 84, 92, 92, 112, 136, 137, 157, 177, 185, 191, 196, 200, 201, 206, 207, 211, 251, 255, 260], "ζ = 3/4*": [54, 59, 60, 68, 69, 79, 82, 87, 118, 120, 150, 162, 183, 187, 193, 197, 198, 200, 204, 205, 207, 251, 257, 268], "ζ = 1": [53, 53, 57, 61, 61, 78, 79, 79, 110, 114, 165, 165, 189, 193, 193, 195, 195, 196, 199, 206, 206, 252, 252, 277]}, "(ζ, ζ, 0)": {"ζ = 0": [0, 0, 0, 63, 63, 72, 92, 94, 94, 157, 159, 159, 179, 180, 191, 191, 193, 198, 198, 215, 217, 245, 245, 264], "ζ = 1/8*": [24, 26, 46, 64, 69, 70, 88, 91, 96, 154, 157, 157, 181, 183, 188, 192, 194, 197, 203, 213, 216, 247, 249, 261], "ζ = 1/4*": [41, 51, 64, 67, 68, 80, 80, 89, 95, 148, 154, 156, 180, 187, 187, 193, 196, 200, 207, 211, 213, 250, 252, 258], "ζ = 3/8*": [50, 57, 59, 62, 66, 68, 75, 88, 119, 147, 151, 152, 181, 190, 190, 193, 194, 202, 206, 208, 214, 250, 252, 263], "ζ = 1/2": [48, 53, 54, 55, 58, 65, 82, 87, 136, 142, 149, 151, 185, 189, 191, 192, 195, 199, 206, 209, 216, 248, 253, 266]}, "(0, 0, ζ)": {"ζ = 0": [0, 0, 0, 63, 63, 72, 92, 94, 94, 157, 159, 159, 179, 180, 191, 191, 193, 198, 198, 215, 217, 245, 245, 264], "ζ = 1/4*": [18, 18, 31, 63, 63, 70, 90, 92, 92, 154, 160, 160, 181, 183, 191, 191, 192, 198, 198, 215, 216, 246, 246, 266], "ζ = 1/2*": [35, 35, 61, 63, 63, 65, 86, 87, 87, 146, 163, 163, 186, 188, 190, 192, 192, 197, 197, 213, 214, 248, 248, 271], "ζ = 3/4*": [47, 47, 59, 62, 62, 79, 82, 82, 90, 131, 164, 164, 188, 193, 193, 193, 195, 196, 196, 209, 210, 251, 251, 275], "ζ = 1": [53, 53, 57, 61, 61, 78, 79, 79, 110, 114, 165, 165, 189, 193, 193, 195, 195, 196, 199, 206, 206, 252, 252, 277]}}, "density_of_states": {"bin_width_cm-1": 20, "percent_of_modes": [0, 1, 9, 14, 10, 2, 3, 10, 2, 22, 15, 0, 9, 4]}, "mean_frequency_cm-1": 152, "mean_frequency_by_element_cm-1": {"Cu": 124, "Zn": 137, "Ge": 189, "Se": 160}, "debye_temperature_of_the_mean_frequency_K": 291, "widest_gap_cm-1": 27, "branch_groups": [{"branches": 12, "range_cm-1": [0, 165], "kinetic_energy_percent": {"Se": 39, "Cu": 36, "Zn": 15, "Ge": 10}}, {"branches": 9, "range_cm-1": [177, 218], "kinetic_energy_percent": {"Se": 68, "Cu": 19, "Zn": 13}}, {"branches": 3, "range_cm-1": [245, 277], "kinetic_energy_percent": {"Ge": 58, "Se": 40}}], "zero_point_energy_meV_per_atom": 28.2, "vibrational_free_energy_meV_per_atom": {"50 K": 27, "100 K": 23, "200 K": 1, "298 K": -32, "600 K": -176, "1000 K": -427}, "vibrational_entropy_J_per_K_mol_atoms": {"50 K": 4.9, "100 K": 13.6, "200 K": 27.4, "298 K": 36.6, "600 K": 53.6, "1000 K": 66.2}, "isochoric_heat_capacity_J_per_K_mol_atoms": {"50 K": 8.5, "100 K": 16.8, "200 K": 22.3, "298 K": 23.7, "600 K": 24.6, "1000 K": 24.8}, "isochoric_specific_heat_at_298_K_J_per_g_K": 0.326, "mean_on_site_force_constant_N_per_m": {"Cu": 70, "Zn": 87, "Ge": 182, "Se": 138}, "rms_displacement_along_one_axis_at_298_K_Å": {"Cu": 0.127, "Zn": 0.115, "Ge": 0.091, "Se": 0.097}, "rms_displacement_along_one_axis_at_0_K_Å": {"Cu": 0.053, "Zn": 0.049, "Ge": 0.041, "Se": 0.042}, "rms_displacement_by_axis_at_298_K_Å": {"Cu": {"c": 0.13, "perpendicular to c": 0.126}, "Zn": {"c": 0.119, "perpendicular to c": 0.113}, "Ge": {"c": 0.092, "perpendicular to c": 0.091}, "Se": {"c": 0.097, "perpendicular to c": 0.097}}}, "measured": ["Measured: Debye temperature 260 K (polycrystal, from elastic constants, from ultrasonic pulse-echo speeds of sound)."], "ground_state": {"method": "r²SCAN", "program": "dft", "energy_above_hull_meV_per_atom": 8, "magnetic_order": "none"}, "notes_on_the_results": {"notes": ["The zone's boundary is listed only where a wave doubles the cell. The softest mode there has 54% of its kinetic energy on Cu and 46% on Se, and moves the atoms mostly perpendicular to c. Cu moves furthest.", "It's calculated as a metal, without LO–TO splitting, so if the real crystal has a gap, the top of each band of modes may be too low."]}, "run_times": {"this_property": ["r²SCAN single point (8 atoms, 600 k-points): 29 s on 4 vCPUs (AMD EPYC).", "r²SCAN single point, 34 runs: from 23 s (8 atoms, 600 k-points) to 86 s (16 atoms, 300 k-points) on 16 vCPUs (AMD EPYC), summing to 33 min.", "phonopy, phonon spectrum and thermal properties from given force constants (8 atoms): 2 s on 4 vCPUs (AMD EPYC).", "phonopy, phonon density of states from given force constants (8 atoms): 2 s on 4 vCPUs (AMD EPYC).", "phonopy, phonon dispersion from given force constants (8 atoms): 2 s on 4 vCPUs (AMD EPYC).", "Together these used 8.9 vCPU-hours."]}}